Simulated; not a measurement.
{"formula": "Hg2CdZnS4", "space_group": "I-42m", "property": "surface energy and band edges", "of": {"face": "(0 0 1)", "termination": "half a plane of Hg, with 2 S at 1.54 Å beneath it as cut"}, "method": {"name": "r²SCAN on a slab, with HSE06 for the band edges that are marked so", "program": "dft", "known_error": "In our tests on ten faces, ionisation energies were on average 0.4 eV off in HSE06 and 0.8 in r²SCAN, and up to 1.1 and 1.7 too low (MgO), and seven faces' affinities 0.3 and 0.4 eV off on average, and up to 0.9 and 1.2; the surface energy is untested."}, "notes": ["The cut leaves half of one plane on each side, and a face that ends in a whole plane can have very different values.", "The cut breaks 12.0 Hg–S (2.56 Å) bonds per nm², for the two new faces together.", "The slab is bare and stoichiometric. A learned potential (PET-OMat) chose its cut and starting positions, from which r²SCAN relaxed it, with its middle held. A reconstruction may have been missed.", "The values leave out spin–orbit coupling."], "caution": "Some of these results are doubtful; see the notes after them.", "structure": {"cell": {"a": 5.783, "c": 11.514}, "sites": [["Hg", "4d", 0, 0.5, 0.25], ["Cd", "2a", 0, 0, 0], ["Zn", "2b", 0, 0, 0.5], ["S", "8i", 0.2349, 0.2349, 0.3835]], "relaxed_in": "r²SCAN", "starting_structure": "a calculated one from the Alexandria database", "slab": {"atoms": 32, "thickness_A": 23.0, "surface_cell": {"a": 5.78, "b": 5.78, "gamma": 90.0}}}, "values": {"surface_energy_J_per_m2": 0.25, "ionisation_energy_eV": 5.72, "electron_affinity_eV": 4.96, "ionisation_energy_hse06_eV": 6.08, "electron_affinity_hse06_eV": 4.71, "gap_at_face_eV": 0.76, "tensile_surface_stress_averaged_over_directions_N_per_m": 0.1, "outer_atoms_move_out_from_slab_middle_A": {"Hg": -1.18}}, "ground_state": {"method": "r²SCAN", "program": "dft", "energy_above_hull_meV_per_atom": 24, "magnetic_order": "none"}, "notes_on_the_results": {"notes": ["Relaxing moves Hg atoms by up to 1.2 Å, so the values are of a face that has rearranged, and may no longer end as it was cut.", "The remaining notes are on the crystal's structure and ground state.", "Without spin–orbit coupling, a narrow gap in r²SCAN of a compound of Sb, Te, Hg or Tl can be too wide as well as too narrow."]}, "run_times": {"this_property": ["The learned potential PET-OMat, first guess at the structure, which DFT may not use (8 atoms): 13 s on 4 vCPUs (AMD EPYC).", "The learned potential PET-OMat, screening and relaxations of candidate slabs, 3 runs (at most 128 atoms): from 48 s (1 face) to 4.4 min (13 faces) on 16 vCPUs (AMD EPYC), summing to 6.1 min.", "r²SCAN relaxation in a fixed cell, 6 runs (cell with vacuum): from 20 s (24 atoms, 16 k-points, 4 steps) to 59 s (40 atoms, 16 k-points, 6 steps) on 16 vCPUs (AMD EPYC), summing to 3.9 min.", "r²SCAN single point, 8 runs: from 18 s (8 atoms, 150 k-points) to 49 s (24 atoms, 16 k-points, cell with vacuum) on 4 vCPUs (AMD EPYC), summing to 3.9 min.", "r²SCAN single point, 5 runs (cell with vacuum): from 20 s (32 atoms, 25 k-points) to 83 s (64 atoms, 10 k-points) on 16 vCPUs (AMD EPYC), summing to 3.2 min.", "r²SCAN single point with band energies, 3 runs (cell with vacuum): from 26 s (32 atoms, 25 k-points, bands at 28 k-points) to 2.6 min (64 atoms, 10 k-points, bands at 18 k-points) on 16 vCPUs (AMD EPYC), summing to 3.9 min.", "r²SCAN single point with band energies, 2 runs (8 atoms, bands at 1 k-point): 9 s (75 k-points) and 10 s (5×5×5 k-mesh) on 4 vCPUs (AMD EPYC).", "HSE06 single point (8 atoms, 75 k-points): 18 s on 16 vCPUs (AMD EPYC).", "HSE06 single point, 3 runs (cell with vacuum): from 4.6 min (24 atoms, 9 k-points) to 31 min (40 atoms, 3 k-points) on 16 vCPUs (AMD EPYC), summing to 44 min.", "Together these used 17 vCPU-hours.", "These runs were for 3 cuts of its faces together."]}}